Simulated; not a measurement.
{"material": "amorphous Zr₅₁Bi₃₀Ti₁₉ oxide", "nominal_atomic_percent": {"Bi": 10.53, "O": 64.91, "Ti": 6.67, "Zr": 17.89}, "how_its_cells_were_made": "The learned potential PET-MAD-S 1.6 cooled 6 melts of about 101 atoms (starting temperature 3600 to 4300 K) at 79 to 94 K/ps, with its pressure corrected to DFT's, to 45% of their starting temperature, and then to 300 K in a few ps. VASP, in r²SCAN+rVV10 without spin, then relaxed each glass's atoms and volume at 0 K. Springs kept the hot anions from pairing. So fast a quench leaves more disorder than a real glass has, and the composition may really crystallise or unmix.", "cell": "Number 2 of 6. One cell's values scatter about the glass's.", "atoms_in_the_cell": {"Bi": 10, "O": 65, "Ti": 7, "Zr": 18}, "structure": {"method": "A learned potential's quench, last relaxed in r²SCAN+rVV10 by our DFT code.", "cubic_cell_side_angstrom": 11.024, "positions_angstrom": {"Bi": [[9.78, 7.5, 3.61], [9.46, 2.11, 6.91], [3.35, 2.96, 2.95], [2.19, 4.21, 8.6], [11.01, 0.39, 3.23], [2.34, 1.39, 5.99], [1.61, 5.28, 4.96], [5.54, 2.69, 8.13], [1.97, 8.84, 5.15], [7.7, 9.8, 1.43]], "O": [[6.33, 1.02, 4.54], [8.33, 10.98, 10.6], [5.71, 4.37, 6.62], [3.55, 2.28, 7.49], [7.73, 2.98, 10.63], [9.79, 8.97, 0.28], [5.6, 4.14, 1.69], [9.51, 7.73, 7.69], [5.81, 8.79, 6.3], [5.64, 0.81, 10.23], [3.62, 7.79, 7.94], [3.51, 1.1, 4.18], [10.92, 5.08, 6.06], [6.75, 0.74, 2.09], [7.58, 8.0, 10.71], [4.41, 7.43, 10.89], [9.76, 3.9, 8.43], [8.81, 0.3, 5.64], [5.45, 7.05, 2.77], [7.93, 9.67, 7.55], [6.3, 5.84, 0.02], [8.21, 7.52, 2.19], [4.34, 1.4, 1.66], [2.12, 7.4, 2.25], [1.57, 2.38, 2.11], [2.64, 9.75, 1.04], [7.92, 3.05, 5.6], [5.71, 0.25, 7.29], [3.22, 10.1, 9.26], [8.02, 5.2, 3.82], [1.1, 6.13, 8.44], [0.82, 4.15, 10.86], [10.24, 0.0, 8.09], [0.91, 8.58, 7.1], [7.82, 1.6, 8.1], [10.13, 2.88, 1.26], [0.37, 4.97, 2.9], [0.29, 0.24, 0.9], [7.69, 2.95, 2.54], [10.61, 1.91, 10.02], [1.97, 3.24, 4.79], [8.75, 5.17, 1.18], [0.35, 10.39, 5.3], [1.59, 7.23, 10.77], [3.99, 5.22, 9.11], [8.33, 5.64, 6.75], [6.3, 6.55, 5.44], [6.4, 9.54, 3.94], [5.14, 9.87, 1.3], [10.97, 9.17, 2.89], [2.91, 5.05, 6.72], [5.83, 9.29, 9.23], [3.23, 5.04, 1.09], [4.95, 3.26, 10.41], [8.95, 0.05, 2.88], [10.69, 6.98, 1.42], [9.62, 5.99, 9.96], [2.42, 1.57, 10.6], [3.84, 7.21, 5.33], [3.95, 9.19, 3.62], [8.64, 8.6, 5.29], [9.77, 2.25, 3.97], [0.74, 9.48, 9.89], [3.15, 10.24, 6.19], [6.23, 6.77, 8.26]], "Ti": [[9.17, 7.11, 0.31], [7.95, 1.51, 3.62], [0.92, 2.15, 0.4], [5.32, 7.97, 4.46], [4.66, 4.96, 10.96], [7.3, 4.73, 5.59], [6.0, 7.54, 9.96]], "Zr": [[5.01, 11.01, 3.14], [9.51, 3.81, 10.5], [7.59, 7.61, 6.9], [6.31, 2.36, 0.81], [1.82, 8.07, 8.92], [1.32, 5.67, 1.15], [10.06, 9.61, 6.73], [0.78, 8.81, 0.95], [10.33, 10.92, 10.14], [9.64, 3.91, 2.84], [7.01, 10.49, 5.74], [6.92, 5.62, 2.08], [3.88, 8.17, 1.69], [3.77, 0.11, 10.96], [4.4, 9.71, 7.73], [10.2, 5.78, 7.83], [7.11, 10.96, 9.02], [4.58, 6.16, 6.97]]}}, "density": {"method": "The volume that VASP's r²SCAN+rVV10 gave after the learned potential's quench.", "known_error": "It was 4% from the measured density (root mean square) in 45 oxide glasses and dense films.", "g_per_cm3": 6.33}, "thermal_conductivity": {"method": "Calculated by the harmonic theory of Allen and Feldman, in r²SCAN+rVV10 without spin, by our plane-wave PAW DFT code. That relaxed the cell's atoms again at its volume, to 0.003 eV/Å, and found its force constants by perturbation theory, at 500 eV and Γ. They were interpolated to 4×4×4 wavevectors, with the long-ranged forces of the Born charges. A mode's diffusivity sums its couplings to the others by the heat flux, and we gave that sum's delta function a Gaussian's standard deviation of 1.1 meV, which is four spacings of the lower half of the modes. The modes have Bose–Einstein statistics, and the structure is frozen at every temperature. Anharmonicity, the long free paths of sound waves, any electrons' heat and a film's interfaces are left out.", "known_error": "It usually reads low, and it failed its check on films. For about 55 bulk oxide glasses at room temperature, it gave a median 0.8 of the measured value, and 0.65 to 1.1 for eight in ten. About a quarter of those were measured as diffusivities, which we multiplied by our own heat capacities. For 19 oxide and nitride films the median was 0.8 too, but that range was 0.5 to 1.6, and it predicted the changes between one laboratory's films no better than assuming none. In–Zn and In–Ga–Zn oxides read 0.45 to 0.75, and no oxide of Hf or Zr could be checked. Other temperatures are nearly unchecked, and the cold values can be much lower still, as Si₃N₄'s was at 100 K.", "at_300_k_w_per_m_k": 0.853, "along_x_y_and_z_at_300_k_w_per_m_k": [0.877, 0.859, 0.823], "by_temperature_w_per_m_k": {"100 K": 0.403, "150 K": 0.578, "200 K": 0.704, "250 K": 0.791, "300 K": 0.853, "400 K": 0.928, "500 K": 0.969, "600 K": 0.994}}, "dielectric_response": {"method": "Perturbation theory in r²SCAN+rVV10 by our DFT code, on a shifted 2×2×2 mesh, with the ions' part from the harmonic modes at Γ. One soft mode can dominate that part in a cell.", "known_error": "These weren't themselves checked against measurements. In 356 oxide cells both constants were a median 2% above those of a method in VASP, whose static constant erred by about 25% against measured oxides. That one was 1.6 to 1.8 times too high for five of nine films with much La or Zr, and only 0.4 to 0.6 of the four highest measured constants, those of Nb₂O₅, SrTa₂O₆, LaLuO₃ and a bismuth borate.", "electronic_dielectric_constant": 5.16, "static_dielectric_constant": 30.4, "mean_born_charges_e": {"Bi": 4.29, "O": -2.68, "Ti": 5.03, "Zr": 5.32}}, "run_times": ["r²SCAN+rVV10 relaxation, perturbation theory with a field and Allen–Feldman sums in our DFT code (100 atoms): 624 s on 16 vCPUs (AMD EPYC)."]}